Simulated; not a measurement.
{"material": "amorphous SiO₂/largely crystalline HfO₂ with an oxide layer of 75% Sr and 25% Ga", "family": "dipole layers between amorphous silica and largely crystalline hafnia", "design": {"dopant": "Sr", "codopant": "Ga", "share": 25}, "added_cations_1e14_per_cm2": {"Ga": 1.81, "Sr": 5.44}, "method": "Learned potentials made this structure. NEP89 quenched the two films, and PET-MAD relaxed them, and then, with every mass set to 25 u, melted the middle of the stack at 5000 K, held it at 3200 K for 4.5 ps, cooled it to 1400 K in 9 ps and then to 100 K, and relaxed it. r²SCAN at 500 eV (PAW, Γ point, dipole correction) then relaxed it for up to 12 steps, towards 0.12 eV/Å. Atoms tagged 0 stayed where the potentials put them, and those tagged 2 moved as one body. The undoped stacks' and crystalline oxides' values were calculated beforehand in the DFT code, with the same PAW files. A threshold shift is the vacuum step of a blank, which is the same stack with a layer of HfO₂, less this stack's.", "check_against_measurements": "This method missed its check: for six elements, differences between mean shifts were 0.32 V off, where 0.25 was allowed and predicting no change gives 0.44. That supports a large change's direction, and not its size. The other quantities are unchecked. No measured shift was compared for Ga. Measured with Sr alone, in other stacks: the most negative of five caps of unknown dose (Kirsch et al., Applied Physics Letters, 2008), whose shifts were 0.25 to 0.6 V in size (Sivasubramani et al., VLSI Symposium 2007).", "limits": "There is no silicon channel, gate metal or fixed charge, and the layer was put at the interface by hand. The potentials have no explicit long-range electrostatics. PET-MAD's energies favour large dipoles more than r²SCAN's do, so it probably exaggerates differences between layers. The slab's free faces can set its gap. The melt's height is fixed by an assumed volume for each oxide, which the added thickness mostly repeats.", "note": "This is one small glass. Its step scatters from glass to glass by 0.6 to 1.2 V, depending on the layer, so only the mean of many is a prediction. A state's shares are as the DFT code divides it among the atoms, and another division would give other shares.", "zero_of_the_shifts": "The blank only adds HfO₂ to HfO₂, which should shift nothing, yet its vacuum step lies 0.26 ± 0.05 V from that of the stack with no layer, for an unknown cause. So the zero of these shifts is unsure by about that much, and those from the blank were mostly more negative than the measured ones.", "threshold_shift_of_all_cells_V": {"mean": -0.777, "standard_error": 0.074, "cells": 128, "mean_from_the_stack_with_no_layer": -0.512}, "r2SCAN": {"vacuum_step_hafnia_less_silica_eV": -0.143, "slab_gap_eV": 4.003, "highest_filled_state_shares": {"O": 0.93, "Si": 0.0, "Hf": 0.06, "Ga": 0.0, "Sr": 0.01}, "lowest_empty_state_shares": {"O": 0.65, "Si": 0.12, "Hf": 0.12, "Ga": 0.02, "Sr": 0.08}, "threshold_shift_V": -1.279, "largest_force_left_eV_per_angstrom": 0.094, "dopants": {"Ga": {"effective_coordination_number": 3.94, "oxygen_bond_angstrom": 1.837, "share_of_its_oxygens_on_Si": 0.25, "share_of_its_oxygens_on_Hf": 0.75}, "Sr": {"effective_coordination_number": 5.6, "oxygen_bond_angstrom": 2.604, "share_of_its_oxygens_on_Si": 0.38, "share_of_its_oxygens_on_Hf": 0.69}}, "Si_O_Si_bridges": 46, "oxygens_on_one_Si": 5, "O_O_bonds": 0}, "structure_from_the_learned_potentials": {"cell_angstrom": [10.5, 10.5, 29.0], "elements": "O O Si O O O O O O Si Si O Si Si Si O O O Si O O O Si O O O Si Si O O Si O O O Si O Si O O Si O O O O O Si O Si O Si Si O O Si Si Si O O O O O Si O O O O Si Si O O O O Hf Hf O Hf O O Hf O Hf O O Hf Hf O Hf O Hf O O O O O O Hf O O O O O Hf O Hf O O Hf Hf O O Hf O O O O O O O O O Hf O O O O Hf O O Hf Hf Hf O O Hf O Hf Hf O O O O O Hf O Ga Sr O O O Sr Sr Sr O O O Sr O Ga Sr O O", "tags": "10000100011111010100010000011110100100011101110110011100100100010010101011121212111122212122221111112211112121212221212212112212111122222222112211111111111111111", "positions_angstrom": [[5.337, 4.42, 10.216], [2.27, 1.735, 8.444], [4.449, 5.534, 6.247], [8.019, 7.15, 5.254], [8.524, 3.012, 6.479], [10.129, 5.43, 10.371], [5.318, 6.712, 5.506], [0.569, 9.319, 8.694], [6.514, 10.289, 7.744], [2.87, 0.768, 9.579], [3.103, 8.172, 13.043], [5.962, 8.604, 9.912], [0.661, 2.971, 12.558], [2.127, 0.424, 12.429], [6.81, 8.898, 8.562], [7.703, 3.73, 14.376], [5.598, 1.404, 5.881], [8.356, 9.016, 9.222], [6.651, 0.181, 6.146], [6.735, 7.722, 7.452], [9.37, 0.597, 7.898], [3.607, 1.084, 12.717], [8.494, 4.187, 7.591], [1.124, 5.967, 8.37], [9.398, 8.479, 6.945], [2.342, 7.92, 7.223], [1.857, 1.486, 6.857], [9.716, 3.863, 10.261], [4.188, 1.478, 10.19], [3.84, 8.006, 14.461], [8.399, 4.328, 12.952], [7.057, 4.287, 8.292], [4.26, 5.007, 12.488], [2.818, 5.676, 6.153], [5.484, 4.293, 8.636], [1.901, 4.005, 12.873], [4.62, 2.615, 6.379], [8.17, 0.663, 5.71], [8.886, 5.684, 7.175], [5.662, 8.991, 11.484], [2.022, 9.434, 13.062], [6.724, 8.434, 12.559], [1.88, 10.378, 6.625], [4.143, 8.515, 11.822], [0.386, 2.94, 10.946], [1.043, 6.215, 9.982], [4.791, 5.529, 7.842], [2.674, 5.284, 12.208], [5.851, 0.114, 11.609], [1.972, 9.331, 7.858], [1.638, 6.504, 6.903], [8.468, 3.751, 11.314], [1.088, 1.472, 13.112], [5.555, 4.293, 11.796], [9.27, 1.555, 6.575], [6.573, 7.714, 5.832], [0.833, 7.627, 10.619], [0.367, 1.914, 6.298], [4.869, 4.063, 5.647], [5.525, 2.7, 12.197], [4.868, 2.918, 7.981], [9.285, 6.987, 6.293], [3.149, 9.836, 8.85], [6.782, 5.02, 12.518], [9.59, 3.572, 8.619], [6.321, 9.27, 5.36], [4.833, 1.345, 11.66], [9.541, 9.507, 8.201], [1.895, 0.46, 10.839], [3.066, 2.214, 6.059], [2.301, 5.364, 10.642], [0.346, 6.641, 5.902], [6.193, 1.759, 18.296], [8.635, 4.562, 19.646], [4.941, 0.078, 17.817], [3.172, 0.703, 22.209], [0.847, 8.69, 18.151], [8.422, 9.794, 21.73], [8.068, 9.652, 19.578], [6.67, 7.389, 23.743], [4.707, 9.609, 19.624], [9.992, 0.24, 20.031], [8.826, 8.15, 18.449], [9.674, 1.727, 18.412], [10.171, 5.95, 22.22], [3.168, 4.576, 23.693], [8.425, 3.286, 23.316], [5.747, 5.903, 17.586], [4.923, 8.537, 23.314], [3.046, 8.677, 19.65], [1.423, 7.066, 21.927], [4.92, 1.821, 21.923], [4.922, 7.068, 21.925], [3.17, 9.827, 23.677], [10.158, 6.014, 20.149], [1.524, 10.023, 19.509], [3.164, 0.703, 20.081], [3.527, 5.032, 15.462], [6.464, 8.503, 16.053], [5.452, 10.475, 14.595], [10.17, 7.388, 23.743], [3.172, 5.95, 22.22], [3.34, 5.571, 20.008], [2.457, 6.519, 16.072], [8.09, 6.535, 15.704], [10.261, 3.338, 19.4], [6.671, 5.953, 22.217], [4.361, 9.49, 16.067], [10.176, 2.136, 23.736], [1.28, 5.643, 17.492], [8.422, 8.54, 23.315], [6.314, 2.26, 16.375], [8.427, 4.545, 21.737], [1.426, 1.82, 21.918], [1.417, 9.792, 21.729], [6.49, 0.496, 20.086], [6.674, 9.832, 23.686], [3.505, 7.904, 16.96], [4.927, 9.793, 21.731], [10.176, 4.578, 23.694], [0.032, 6.894, 18.446], [3.172, 2.133, 23.743], [6.842, 5.62, 20.094], [8.848, 5.654, 17.944], [4.917, 4.542, 21.737], [4.921, 3.286, 23.318], [9.105, 5.826, 13.186], [6.672, 4.579, 23.688], [5.068, 5.066, 19.318], [7.176, 9.498, 14.392], [7.254, 7.183, 17.485], [0.568, 7.013, 15.337], [8.42, 7.069, 21.926], [10.174, 0.701, 22.21], [6.672, 2.139, 23.739], [1.422, 8.536, 23.314], [6.672, 0.703, 22.211], [3.174, 7.386, 23.746], [10.171, 9.83, 23.685], [8.423, 1.82, 21.923], [1.026, 0.982, 18.092], [4.818, 3.162, 18.821], [1.424, 3.285, 23.316], [1.422, 4.541, 21.735], [7.903, 2.18, 15.424], [9.132, 7.688, 11.512], [9.895, 3.451, 13.401], [9.094, 8.711, 13.856], [7.743, 2.929, 18.912], [9.914, 4.586, 15.907], [5.713, 5.887, 14.814], [0.63, 10.16, 15.898], [2.904, 0.237, 15.7], [9.453, 2.347, 16.503], [2.352, 6.726, 12.881], [4.189, 2.19, 15.036], [8.077, 0.434, 18.067], [9.408, 7.099, 14.551], [2.171, 3.327, 19.667], [8.25, 0.583, 14.677], [6.384, 8.479, 19.122]]}, "structure_after_r2SCAN": {"cell_angstrom": [10.5, 10.5, 29.0], "elements": "O O Si O O O O O O Si Si O Si Si Si O O O Si O O O Si O O O Si Si O O Si O O O Si O Si O O Si O O O O O Si O Si O Si Si O O Si Si Si O O O O O Si O O O O Si Si O O O O Hf Hf O Hf O O Hf O Hf O O Hf Hf O Hf O Hf O O O O O O Hf O O O O O Hf O Hf O O Hf Hf O O Hf O O O O O O O O O Hf O O O O Hf O O Hf Hf Hf O O Hf O Hf Hf O O O O O Hf O Ga Sr O O O Sr Sr Sr O O O Sr O Ga Sr O O", "tags": "10000100011111010100010000011110100100011101110110011100100100010010101011121212111122212122221111112211112121212221212212112212111122222222112211111111111111111", "positions_angstrom": [[5.32, 4.4, 10.205], [2.27, 1.735, 8.444], [4.449, 5.534, 6.247], [8.019, 7.15, 5.254], [8.524, 3.012, 6.479], [10.171, 5.38, 10.384], [5.318, 6.712, 5.506], [0.569, 9.319, 8.694], [6.514, 10.289, 7.744], [2.858, 0.762, 9.582], [3.076, 8.063, 12.962], [5.934, 8.546, 9.863], [0.656, 2.874, 12.512], [2.126, 0.343, 12.415], [6.81, 8.898, 8.562], [7.701, 3.668, 14.277], [5.598, 1.404, 5.881], [8.352, 9.019, 9.214], [6.651, 0.181, 6.146], [6.735, 7.722, 7.452], [9.37, 0.597, 7.898], [3.6, 1.007, 12.705], [8.494, 4.187, 7.591], [1.124, 5.967, 8.37], [9.398, 8.479, 6.945], [2.342, 7.92, 7.223], [1.857, 1.486, 6.857], [9.735, 3.824, 10.251], [4.158, 1.488, 10.197], [3.829, 7.864, 14.36], [8.401, 4.28, 12.88], [7.057, 4.287, 8.292], [4.256, 4.931, 12.472], [2.818, 5.676, 6.153], [5.484, 4.293, 8.636], [1.903, 3.895, 12.818], [4.62, 2.615, 6.379], [8.17, 0.663, 5.71], [8.886, 5.684, 7.175], [5.639, 8.915, 11.439], [2.005, 9.332, 12.992], [6.736, 8.36, 12.468], [1.88, 10.378, 6.625], [4.124, 8.41, 11.75], [0.382, 2.853, 10.899], [1.073, 6.171, 9.985], [4.791, 5.529, 7.842], [2.673, 5.181, 12.177], [5.811, 0.04, 11.533], [1.972, 9.331, 7.858], [1.638, 6.504, 6.903], [8.46, 3.698, 11.252], [1.07, 1.38, 13.088], [5.555, 4.234, 11.779], [9.27, 1.555, 6.575], [6.573, 7.714, 5.832], [0.875, 7.592, 10.597], [0.367, 1.914, 6.298], [4.869, 4.063, 5.647], [5.539, 2.638, 12.167], [4.868, 2.918, 7.981], [9.285, 6.987, 6.293], [3.149, 9.836, 8.85], [6.791, 4.981, 12.454], [9.59, 3.572, 8.619], [6.321, 9.27, 5.36], [4.822, 1.289, 11.653], [9.541, 9.507, 8.201], [1.881, 0.416, 10.825], [3.066, 2.214, 6.059], [2.325, 5.285, 10.602], [0.346, 6.641, 5.902], [6.231, 1.647, 18.124], [8.681, 4.447, 19.44], [4.971, -0.018, 17.621], [3.226, 0.6, 21.988], [0.902, 8.568, 17.967], [8.475, 9.692, 21.509], [8.123, 9.547, 19.369], [6.724, 7.287, 23.522], [4.752, 9.499, 19.429], [10.037, 0.139, 19.81], [8.877, 8.047, 18.252], [9.713, 1.612, 18.203], [10.225, 5.848, 21.999], [3.221, 4.474, 23.473], [8.479, 3.183, 23.095], [5.785, 5.729, 17.394], [4.977, 8.435, 23.093], [3.094, 8.578, 19.463], [1.477, 6.964, 21.707], [4.974, 1.719, 21.702], [4.976, 6.966, 21.704], [3.223, 9.724, 23.456], [10.207, 5.912, 19.928], [1.58, 9.926, 19.3], [3.214, 0.604, 19.857], [3.492, 4.848, 15.354], [6.479, 8.382, 15.954], [5.442, 10.318, 14.464], [10.224, 7.286, 23.522], [3.226, 5.847, 21.999], [3.387, 5.459, 19.781], [2.493, 6.378, 15.969], [8.072, 6.42, 15.562], [10.304, 3.238, 19.155], [6.724, 5.85, 21.996], [4.378, 9.331, 15.938], [10.229, 2.034, 23.516], [1.331, 5.46, 17.353], [8.476, 8.438, 23.094], [6.328, 2.16, 16.207], [8.48, 4.442, 21.516], [1.48, 1.718, 21.697], [1.471, 9.69, 21.509], [6.542, 0.389, 19.87], [6.728, 9.73, 23.465], [3.606, 7.702, 16.851], [4.981, 9.691, 21.51], [10.23, 4.476, 23.473], [0.067, 6.776, 18.226], [3.225, 2.03, 23.522], [6.901, 5.541, 19.862], [8.886, 5.539, 17.748], [4.971, 4.44, 21.516], [4.975, 3.183, 23.097], [9.149, 5.752, 13.095], [6.726, 4.477, 23.467], [5.113, 4.918, 19.146], [7.184, 9.387, 14.306], [7.266, 7.051, 17.384], [0.564, 6.97, 15.326], [8.474, 6.967, 21.705], [10.227, 0.599, 21.989], [6.725, 2.037, 23.518], [1.476, 8.434, 23.094], [6.725, 0.601, 21.99], [3.228, 7.284, 23.525], [10.225, 9.728, 23.464], [8.477, 1.718, 21.702], [1.06, 0.88, 17.867], [4.836, 3.027, 18.616], [1.478, 3.183, 23.095], [1.476, 4.439, 21.514], [7.906, 2.079, 15.256], [9.162, 7.663, 11.49], [9.884, 3.368, 13.325], [9.137, 8.632, 13.802], [7.782, 2.806, 18.733], [9.952, 4.456, 15.773], [5.731, 5.714, 14.794], [0.582, 9.937, 15.728], [2.88, 0.028, 15.569], [9.465, 2.231, 16.304], [2.305, 6.621, 12.829], [4.12, 2.063, 15.082], [8.124, 0.31, 17.846], [9.42, 7.008, 14.487], [2.198, 3.249, 19.435], [8.219, 0.511, 14.459], [6.429, 8.368, 18.941]]}, "run_times": ["melt and quench of 2 cells with the learned potential PET-MAD, 64 runs (161 atoms): 2,079 to 7,228 s each on 4 vCPUs (AMD EPYC, Intel Xeon).", "r²SCAN relaxation, 128 runs (161 atoms): 100 to 903 s each on 16 vCPUs (AMD EPYC, Intel Xeon).", "HSE06 single point, 4 runs (161 atoms): 386 to 603 s each on 16 vCPUs (AMD EPYC)."]}